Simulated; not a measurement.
{"formula": "Y2MgAu4In", "space_group": "P4/mmm", "property": "orbital make-up of the electronic states", "method": {"name": "r²SCAN, with Löwdin's projections of the states", "program": "our DFT code", "known_error": "In our tests on 61 crystals, our DFT code and VASP agreed within 0.05 eV on a centre and 1 point on a share nine times in ten, but another choice of orbitals often changes a share by 10 to 60% of itself, and typically moves a centre by 0.1 eV, or by 0.3 for an early metal's d and 0.7 for a metal's p."}, "notes": ["Our DFT code projects the states on free atoms' orbitals, made orthogonal by Löwdin's method, and our own script averages over energy, so counts and shares are approximate.", "A shell's centre is the mean energy of the middle 80% of its filled states, over all its element's atoms, and its marks are the means around their 10% and 90% points. Its count includes its share of the bonds, so a formally empty shell has one too.", "Energies are from the Fermi level, and states are counted down to −12 eV, or −17 for Y 4d, In 5s and In 5p. A shell may have gaps between its marks, so its centre is a mean and needn't be a level. Weight in a distant band can pull a mark far out, and the centre too.", "Densities of states are of both spins, and are converged to about 5%, except beside narrow peaks and in dips. Those at the Fermi level are averaged over about 0.1 eV, so beside a steep edge they take in its tail.", "The rest of the states lies in shells that aren't named, such as most elements' outer s, or in no orbital, as between the atoms. Most metals' empty p shells aren't projected on, so their neighbours' counts and shares take in part of that weight.", "The d shell of Y is wide enough to take in part of the neighbours' states, so its weight in the filled states and at the Fermi level can be too high.", "These states are calculated without spin–orbit coupling, which would split Au 5d and In 5p."], "values": {"filled_shells": {"Y 4d": {"electrons_per_atom": 2.4, "centre_eV": -2.85, "lower_mark_eV": -6.0, "upper_mark_eV": -0.3}, "Au 5d": {"electrons_per_atom": 9.6, "centre_eV": -4.87, "lower_mark_eV": -5.7, "upper_mark_eV": -3.8}, "In 5s": {"electrons_per_atom": 1.3, "centre_eV": -5.78, "lower_mark_eV": -8.2, "upper_mark_eV": -1.6}, "In 5p": {"electrons_per_atom": 2.5, "centre_eV": -3.05, "lower_mark_eV": -6.2, "upper_mark_eV": -0.4}}, "states_at_the_fermi_level_per_eV_per_atom": 0.44, "mean_states_per_eV_per_atom_in_ranges_from_the_fermi_level": {"−1.5 to 0 eV": 0.41, "−0.3 to 0 eV": 0.48, "0 to 0.3 eV": 0.44, "0 to 1.5 eV": 0.34}, "shares_at_the_fermi_level_percent": {"Y 4d": 47, "In 5p": 15, "Au 5d": 9, "In 5s": 1, "the rest": 28}, "states_at_the_fermi_level_per_eV_per_atom_of_its_element": {"Y 4d": 0.83, "Au 5d": 0.08, "In 5s": 0.036, "In 5p": 0.53}}, "structure": {"cell": {"a": 4.893, "c": 6.94}, "sites": [["Y", "1a", 0, 0, 0], ["Y", "1d", 0.5, 0.5, 0.5], ["Mg", "1b", 0, 0, 0.5], ["Au", "4i", 0, 0.5, 0.2595], ["In", "1c", 0.5, 0.5, 0]], "relaxed_in": "r²SCAN", "starting_structure": "a calculated one from the Open Quantum Materials Database"}, "ground_state": {"method": "r²SCAN", "program": "our DFT code", "energy_above_hull_meV_per_atom": 28, "magnetic_order": "none"}, "notes_on_the_results": {"notes": ["Within 1.5 eV of the Fermi level the density of states, per eV and atom and averaged over about 0.1 eV, is highest (0.49) at −0.25 eV. Within 1.5 eV of the Fermi level it is lowest (0.25) at +1.00 eV."]}, "run_times": {"this_property": ["Our DFT code, r²SCAN single point with density of states (8 atoms, 245 k-points, 1,960-point k-mesh for the density of states): 20 s on 16 vCPUs (AMD EPYC)."]}}